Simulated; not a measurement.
{"formula": "CsLuBeSe3", "space_group": "Cmcm", "property": "band gap", "method": {"name": "HSE06, without phonons or spin–orbit coupling, but for the values that name the coupling", "program": "dft", "known_error": "In our tests on 150 semiconductors to which it gave 1 to 4 eV, HSE06 missed the measured gap by 0.3 eV on average, and was up to about 1 eV too narrow in ionic ones."}, "notes": ["In our tests on 16 gaps under 4 eV, HSE06 with the coupling was 0.2 eV narrower than measured on average, and it can be 1 eV narrower in an ionic crystal.", "Coordinates of k are in the reciprocal axes of the conventional cell."], "values": {"band_gap_eV": 2.96, "gap_type": "indirect", "valence_top_at": "Γ", "conduction_bottom_at": "zone-boundary point k = (0, 1, 0)", "least_direct_gap_eV": 3.04, "least_direct_gap_at": "zone-boundary point k = (0, 1, 0)", "band_gap_with_spin_orbit_eV": 2.88}, "structure": {"cell": {"a": 3.957, "b": 15.814, "c": 10.578}, "sites": [["Cs", "4c", 0, 0.2628, 0.25], ["Lu", "4a", 0, 0, 0], ["Be", "4c", 0, 0.541, 0.25], ["Se", "4c", 0, 0.9523, 0.25], ["Se", "8f", 0, 0.3855, 0.5703]], "relaxed_in": "r²SCAN+rVV10", "starting_structure": "a calculated one from the Open Quantum Materials Database"}, "ground_state": {"method": "r²SCAN+rVV10", "program": "dft", "energy_above_hull_meV_per_atom": 0, "band_gap_eV": 2.48, "magnetic_order": "none"}, "notes_on_the_results": {"notes": ["The gap with spin–orbit coupling is HSE06's, less the 0.08 eV that the coupling takes from the gap in r²SCAN on this structure."]}, "run_times": {"this_property": ["HSE06 single point with band energies (12 atoms, 48 k-points, bands at 2 k-points): 25 s on 16 vCPUs (Intel Xeon).", "r²SCAN single point, 2 runs (12 atoms): 19 s (48 k-points) and 41 s (120 k-points) on 4 vCPUs (Intel Xeon).", "r²SCAN single point with band energies (12 atoms, 48 k-points, bands at 66 k-points): 18 s on 16 vCPUs (Intel Xeon).", "r²SCAN single point with band energies (12 atoms, 48 k-points, bands at 18 k-points): 24 s on 4 vCPUs (Intel Xeon).", "r²SCAN+SOC single point with band energies (12 atoms, 48 k-points, with a search for the band edges over many further k-points): 13 s on 16 vCPUs (Intel Xeon).", "Together these used 21 vCPU-minutes.", "Of these, the runs added for a study of the band edges with spin–orbit coupling (methods run: r²SCAN, r²SCAN+SOC) used 14 vCPU-minutes.", "A calculation may also rest on runs that weren't added for it."]}}